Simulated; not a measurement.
{"material": "amorphous As₃₀Ge₂₄Te₂₆S₂₀", "nominal_atomic_percent": {"As": 30.0, "Ge": 24.0, "S": 20.0, "Te": 26.0}, "how_its_cells_were_made": "A learned potential (a NEP) cooled 6 melts of about 100 atoms (starting temperature 1200 K) at 0.7 K/ps, under 0.3 GPa, and another, PET-MAD, annealed them. VASP, in r²SCAN+rVV10 without spin, then relaxed each glass's atoms and volume at 0 K. The melts were cooled under a load, which was chosen to bring six trial glasses near their measured densities. So fast a quench leaves more disorder than a real glass has, and the composition may really crystallise or unmix.", "cell": "Number 5 of 6. One cell's values scatter about the glass's.", "atoms_in_the_cell": {"As": 30, "Ge": 24, "S": 20, "Te": 26}, "structure": {"method": "A learned potential's quench, last relaxed in r²SCAN+rVV10 by our DFT code.", "cubic_cell_side_angstrom": 14.279, "positions_angstrom": {"As": [[13.03, 1.53, 1.52], [11.8, 5.15, 12.94], [3.79, 14.18, 1.4], [12.87, 13.06, 12.97], [7.35, 1.14, 3.02], [8.06, 4.19, 0.68], [5.66, 11.23, 3.06], [12.54, 12.37, 7.83], [7.87, 10.9, 4.07], [4.48, 6.16, 8.37], [8.09, 6.64, 0.02], [7.2, 2.61, 6.88], [4.69, 5.27, 13.61], [9.44, 9.2, 0.76], [13.96, 13.4, 10.72], [9.9, 11.38, 8.77], [11.53, 9.45, 13.82], [10.33, 9.49, 7.2], [6.79, 9.2, 8.02], [3.8, 6.61, 1.31], [3.2, 9.12, 8.01], [5.0, 8.3, 9.52], [2.2, 1.17, 4.07], [6.0, 2.47, 4.64], [3.98, 5.16, 3.35], [13.81, 10.32, 8.14], [1.85, 10.58, 2.13], [11.98, 8.85, 8.98], [10.7, 1.36, 0.62], [0.17, 0.04, 0.1]], "Ge": [[1.3, 2.65, 5.85], [6.96, 1.81, 0.53], [10.08, 4.29, 4.09], [8.22, 0.45, 7.53], [9.83, 5.3, 10.06], [10.61, 2.44, 9.71], [9.73, 0.47, 4.05], [10.49, 3.8, 0.42], [11.19, 0.51, 12.65], [1.58, 5.78, 6.09], [12.77, 10.36, 1.49], [5.62, 13.65, 2.98], [7.96, 8.44, 3.82], [2.8, 12.31, 12.54], [2.61, 11.02, 9.42], [2.54, 5.67, 12.49], [8.96, 5.36, 6.97], [2.27, 6.06, 9.51], [0.2, 13.61, 6.92], [5.9, 10.79, 0.5], [7.57, 11.09, 9.46], [9.53, 11.98, 13.1], [2.02, 3.77, 2.42], [9.35, 11.27, 2.07]], "S": [[10.9, 10.2, 10.44], [11.51, 4.39, 2.37], [11.49, 12.02, 2.34], [8.98, 6.89, 8.8], [2.91, 4.04, 6.62], [10.2, 6.41, 11.97], [10.72, 5.95, 5.44], [1.87, 4.27, 10.86], [10.12, 2.43, 5.31], [0.59, 6.44, 8.02], [2.23, 7.54, 11.26], [10.36, 0.76, 8.32], [0.32, 11.38, 0.64], [8.81, 13.46, 5.82], [9.37, 13.89, 11.77], [11.51, 4.35, 8.9], [8.76, 3.36, 10.56], [12.14, 2.0, 11.25], [4.21, 11.4, 10.88], [8.33, 12.77, 0.77]], "Te": [[7.59, 4.82, 3.32], [10.29, 7.79, 2.86], [3.35, 9.71, 0.16], [1.94, 0.28, 11.1], [4.26, 2.42, 0.83], [2.58, 12.76, 7.46], [6.57, 13.5, 9.17], [4.45, 0.23, 5.27], [14.22, 1.76, 7.83], [6.43, 7.9, 1.72], [5.12, 13.29, 13.61], [5.71, 4.5, 9.92], [14.27, 8.81, 3.01], [1.28, 5.78, 0.54], [0.1, 2.59, 13.84], [14.23, 4.47, 4.46], [12.61, 7.13, 0.22], [5.14, 2.22, 8.45], [4.95, 10.51, 6.65], [6.99, 6.82, 5.65], [6.25, 7.04, 12.45], [0.35, 10.77, 10.78], [12.0, 10.9, 5.72], [0.3, 13.69, 4.3], [3.03, 7.31, 4.6], [7.5, 10.52, 11.99]]}}, "density": {"method": "The volume that VASP's r²SCAN+rVV10 gave after the learned potential's quench.", "known_error": "It was about 4% under the measured density in 32 chalcogenide glasses and films.", "g_per_cm3": 4.53}, "thermal_conductivity": {"method": "Calculated by the harmonic theory of Allen and Feldman, in r²SCAN+rVV10 without spin, by our plane-wave PAW DFT code. That relaxed the cell's atoms again at its volume, to 0.003 eV/Å, and found its force constants by perturbation theory, at 300 eV and Γ. They were interpolated to 4×4×4 wavevectors, with the long-ranged forces of the Born charges. A mode's diffusivity sums its couplings to the others by the heat flux, and we gave that sum's delta function a Gaussian's standard deviation of 0.45 meV, which is four spacings of the lower half of the modes. The modes have Bose–Einstein statistics, and the structure is frozen at every temperature. Anharmonicity, the long free paths of sound waves, any electrons' heat and a film's interfaces are left out.", "known_error": "It usually reads low, and it failed its check on changes. For about 35 chalcogenide glasses and films at room temperature, it gave a median of about 0.75 of the measured value, and 0.6 to 1.15 for eight in ten. Most bulk selenides read about 0.7, as did Ge₂Sb₂Te₅, the best-measured film, while one laboratory's films and two Te-rich glasses mostly read high. It followed the changes among bulk Ge–Ga–Se glasses, but among like tellurides it did worse than assuming none. Other temperatures are unchecked, and many such glasses soften or crystallise below 600 K.", "cautions": ["Some of these results are doubtful; see the notes after them."], "at_300_k_w_per_m_k": 0.15, "along_x_y_and_z_at_300_k_w_per_m_k": [0.134, 0.157, 0.157], "by_temperature_w_per_m_k": {"100 K": 0.136, "150 K": 0.144, "200 K": 0.147, "250 K": 0.149, "300 K": 0.15, "400 K": 0.151, "500 K": 0.151, "600 K": 0.151}, "notes_on_the_results": {"cautions": ["In this cell, some interpolated modes away from Γ are imaginary, and are left out."]}}, "dielectric_response": {"method": "Perturbation theory in r²SCAN+rVV10 by our DFT code, on one shifted k-point, with the ions' part from the harmonic modes at Γ. One soft mode can dominate that part in a cell.", "known_error": "These weren't checked against measurements, and defect levels in a quenched cell's gap can inflate them. In 99 chalcogenide cells the electronic constant was a median 6% above that of a method in VASP, and the static one 9%. In this cell, the program warned that the k-points may be too few for this response.", "electronic_dielectric_constant": 11.9, "static_dielectric_constant": 18.2, "mean_born_charges_e": {"As": 0.29, "Ge": 2.23, "S": -1.93, "Te": -0.91}}, "run_times": ["r²SCAN+rVV10 relaxation, perturbation theory with a field and Allen–Feldman sums in our DFT code (100 atoms): 809 s on 16 vCPUs (AMD EPYC)."]}